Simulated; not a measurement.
{"property": "capture of carriers at a defect's level", "host": "α-quartz SiO₂", "formula": "SiO2", "space_group": "P3_221", "defect": "C on a site of O next to an interstitial F", "symbol": "C_O–F_i", "level": "(+1/0)", "series": ["Capture at the levels of C_O–F_i in α-quartz SiO₂", "Capture at the (+1/0) level of C_O in α-quartz SiO₂, alone and with a neighbouring defect", "Capture at the (+1/0) level of F_i in α-quartz SiO₂, alone and with a neighbouring defect"], "method": "Every value is calculated by DFT, and not measured, in our plane-wave PAW DFT code. Each is under its method's name: the screened hybrid HSE06; DD-r²SCAN, which is r²SCAN with a share of 1/ε∞ = 0.417 of unscreened exact exchange; the middle-range hybrid HISS; or plain r²SCAN, whose gap is too narrow. The cell has 144 sites, on r²SCAN's lattice, with one mean-value k-point and smooth cutoffs centred on 510 eV (HSE06 and HISS) and 570 eV (DD-r²SCAN and r²SCAN). Each charge's start came from a search of many sites, shapes and spins in r²SCAN and HSE06, on an earlier build. HSE06 relaxed those starts. To find two states that a downhill path joins, one charge's structure is then given the other charge and relaxed. Each method relaxed both states at those spins, and followed each along the line through the minima, with closed shells kept unpolarised. Lower electronic states were searched for at both minima's structures, and not at the other points. The points take a looser SCF tolerance than the default, which moved a test's energy by under 0.2 meV. Where the carrier leaves its orbital on the defect, the difference of the two curves is extended as a straight line. Levels have Kumagai and Oba's correction (Phys. Rev. B 89, 195205), and count from that method's own band edges. The ions beyond the cell are added, as a second vibration that a point charge displaces, to the relaxation energies, Huang–Rhys factors, light, barriers and cross-sections. Cross-sections follow Alkauskas, Yan and Van de Walle (Phys. Rev. B 90, 075202), on each method's anharmonic curves. All take HSE06's electron–phonon coupling with the bands within 26 meV of the edge, uncorrected for the cell's charge, and a point charge's Sommerfeld factor at HSE06's harmonic mean mass. That analysis is by our own code. There is no spin–orbit coupling, dispersion term, vibrational entropy or narrowing of the gap by vibrations.", "lab_check": {"result": "This kind missed most of the marks that were set before it was compared with measurements. Only its levels passed. The figures are HSE06's, mostly for Si, Ge and GaN, and no gate oxide or silicon nitride was checked.", "levels": "Passed in HSE06 and DD-r²SCAN, and missed in the other two. 55 of 57 were found, and missed by 0.13 eV on average (10% of the gap), and by up to 0.67. DD-r²SCAN's missed by 0.13, HISS's by 0.18 and r²SCAN's by 0.28. Differences within a host missed by 0.14 eV, which is 90% of their mean size, though those over 0.2 eV had the right sign in 93% of pairs. The only three in oxides (Ga₂O₃ and ZnO) were all about 0.4 eV too shallow (34 to 71% of their depth). HSE06's gaps of GaN and AlN are 8% too narrow, and the other hybrids' 5 to 16% too wide. Oxides' gaps may be further off.", "relaxation_energies": "Missed. 20 were too large by 0.17 eV on average (53% of the measured mean), as an offset and not a factor, and the other hybrids' were larger still. In GaN about 0.07 eV of that comes from how the measured ones are defined. Changes within a host were good to 28%, and those over 0.1 eV had the right sign in 96% of pairs. Ten phonon energies were 37% too low, largely as they leave out the ions beyond the cell.", "light": "Missed. All 16 energies were too low, by 0.45 eV on average (17%; DD-r²SCAN's missed by 12% and HISS's by 11%) and by up to 1.3 in ZnO, though changes over 0.2 eV within a host all had the right sign. Ten widths in GaN were within 11% on average, but their order was unreliable.", "cross_sections": "Missed badly. 30 of 44 got a value. The 16 that release under three times their relaxation energy were off by a median factor of 10, and by up to 10⁵. The other 14 were off by a median factor of about 6,000, and by up to 10¹⁰ or more, nearly all too low, as were all 7 at attractive centres.", "barriers": "Missed. The cross-sections' own had a value for only 11, which missed by 0.02 eV on average, or as much as their size. Of the 16 classical barriers on the curves, 8 were under 0.1 eV, and the rest were 0.12 to 2.3 eV. So a high barrier or a small cross-section here doesn't show that the real capture is slow."}, "known_error": "A random sample, of 69 levels of 25 defects, was repeated in HSE06 in a cell about twice as large, at one k-point. In gaps over 2 eV the levels moved by 0.3% of the gap on average, the relaxation energies by 1.5% of their mean and the barriers by 5% of theirs. In narrower gaps those were 1.3%, 7% and 27%, the last mostly in a few cases. Cross-sections typically moved under twofold, but at worst by over 10⁵ (in Ge). By the later, fuller set of those repeats, about one in nine distances between the minima, and one in seven Huang–Rhys factors, moved by 10% or more. Searching 26 crossings in all coordinates changed their barriers by about 20% of their mean, and lowered 5 by over 0.1 eV. In a small cell, VASP's HSE06 repeated 172 sums of the two relaxation energies to 0.3% of their mean in the wider gaps, and to 0.5% in the narrower. In one more it ended in another electronic state, and was 55% higher. A barrier that rests on an extended curve is rough. Searching 61 defects again, with three times the random moves, found a lower state at 7 of their 183 stable charges (4%).", "definitions": "Q is the mass-weighted distance along the straight line from the higher charge's minimum (x = 0) to the lower's (x = 1). A charge's relaxation energy is its energy at the other's structure above its own minimum. Its phonon energy is from the cell's curvature along Q about that minimum, and its Huang–Rhys factor counts the phonons in its relaxation. A barrier on the curves is the least classical energy at which the two states meet, with the carrier at its band's edge. Tunnelling or a crossing off the line can make a real activation energy far lower, and a repulsive centre's field adds to it. Marcus's is (released − λ)²/4λ, for the mean relaxation energy λ, where the two are within twofold. A capture is inverted if it releases more than the final charge's relaxation energy. Light's energies are vertical ones, between the level and that band's edge. They're given where they lie in the gap and both charges keep the carrier on the defect, and don't show that it glows. A width is at half height, for a Gaussian. It takes one vibration along the line for all those in the cell, and so is narrower than they would give wherever soft and stiff ones both take part. A cross-section is for direct capture by many phonons alone, into one final structure, and is the coefficient over √(3kT/m), with the density-of-states mass. It leaves out capture through excited or hydrogen-like states, other vibrations, Auger capture and light, so a real one can be far larger. The carrier is taken to be in its band, though many oxides trap holes by themselves. A host's atom between the sites, with an empty site beside it, has sometimes just swung aside by about 1 Å, with its bonds whole. A small v is a vacancy.", "notes_with_values_in_HSE06_unless_they_name_another_method": ["Some of these results are doubtful; see the notes after them."], "band_gap_eV": {"HSE06": 7.82, "DD-r²SCAN": 10.58, "HISS": 8.97, "r²SCAN": 6.61}, "level_above_valence_band_eV": {"HSE06": 2.38, "DD-r²SCAN": 3.88, "HISS": 2.97, "r²SCAN": 1.49}, "distance_between_the_minima_u½Å": {"HSE06": 1.8, "DD-r²SCAN": 1.87, "HISS": 1.84, "r²SCAN": 1.76}, "longest_move_of_an_atom_Å": {"HSE06": 0.15, "DD-r²SCAN": 0.16, "HISS": 0.16, "r²SCAN": 0.15}, "part_of_each_relaxation_energy_from_ions_beyond_the_cell_eV": 0.33, "states": [{"charge": 1, "net_spin_μB": 0, "structure_in_HSE06": "One F lies between the sites, with 1 C at 1.26 Å, 7 O at 2.50 to 3.09 Å and 4 Si at 2.62 to 3.01 Å. One C lies on a 2-fold site of O, with 1 F at 1.26 Å and 2 Si at 1.91 to 1.92 Å. Those two atoms are 1.26 Å apart. Only an atom's twelve nearest neighbours are counted, and others may be as near as the last.", "relaxation_energy_eV": {"HSE06": 1.25, "DD-r²SCAN": 1.39, "HISS": 1.37, "r²SCAN": 1.11}, "phonon_energy_meV": {"HSE06": 49, "DD-r²SCAN": 50, "HISS": 50, "r²SCAN": 47}, "Huang_Rhys_factor": {"HSE06": 22.0, "DD-r²SCAN": 24.0, "HISS": 23.0, "r²SCAN": 19.0}}, {"charge": 0, "net_spin_μB": 1, "structure_in_HSE06": "One F lies between the sites, with 1 C at 1.35 Å, 7 O at 2.53 to 3.14 Å and 4 Si at 2.58 to 2.97 Å. One C lies on a 2-fold site of O, with 1 F at 1.35 Å and 2 Si at 1.82 Å. Those two atoms are 1.35 Å apart. Only an atom's twelve nearest neighbours are counted, and others may be as near as the last.", "relaxation_energy_eV": {"HSE06": 1.33, "DD-r²SCAN": 1.44, "HISS": 1.42, "r²SCAN": 1.23}, "phonon_energy_meV": {"HSE06": 52, "DD-r²SCAN": 52, "HISS": 53, "r²SCAN": 50}, "Huang_Rhys_factor": {"HSE06": 22.0, "DD-r²SCAN": 24.0, "HISS": 23.0, "r²SCAN": 21.0}}], "electron_capture": {"reaction": "C_O–F_i(+1) + e⁻ → C_O–F_i(0)", "centre": "attractive", "energy_released_eV": {"HSE06": 5.44, "DD-r²SCAN": 6.7, "HISS": 6.0, "r²SCAN": 5.11}, "barrier_on_the_curves_eV": {"HSE06": "over 2.5", "DD-r²SCAN": "over 2.5", "HISS": "over 2.5", "r²SCAN": "over 2.5"}, "Marcus's_barrier_eV": {"HSE06": "over 2.5", "DD-r²SCAN": "over 2.5", "HISS": "over 2.5", "r²SCAN": "over 2.5"}, "emitted_light_eV": {"HSE06": 4.11, "DD-r²SCAN": 5.27, "HISS": 4.59, "r²SCAN": 3.88}, "its_width_at_0_K_eV": {"HSE06": 0.71, "DD-r²SCAN": 0.73, "HISS": 0.73, "r²SCAN": 0.69}, "absorbed_light_that_frees_the_carrier_eV": {"HSE06": 6.69, "DD-r²SCAN": 8.09, "HISS": 7.37, "r²SCAN": 6.22}, "doubts_on_the_cross_section": "In HSE06 the capture releases over three times its relaxation energy, where one vibration gives far too little, and other routes usually take over. The coupling along the line is very weak, as it is where symmetry forbids it, so other vibrations, or a band just past the edge, may carry the capture. An attractive centre often captures much faster through its hydrogen-like states.", "direct_multiphonon_cross_section_at_300_K_cm²": {"HSE06": "under 1e-24", "DD-r²SCAN": "under 1e-24", "HISS": "under 1e-24", "r²SCAN": "under 1e-24"}, "in_HSE06": {"coupling_eV_per_u½Å": 0.0012, "coupling_taken_at": "C_O–F_i(0)", "Sommerfeld_factor_at_300_K": 25.0}}, "hole_capture": {"reaction": "C_O–F_i(0) + h⁺ → C_O–F_i(+1)", "centre": "neutral", "energy_released_eV": {"HSE06": 2.38, "DD-r²SCAN": 3.88, "HISS": 2.97, "r²SCAN": 1.49}, "barrier_on_the_curves_eV": {"r²SCAN": 0.04}, "Marcus's_barrier_eV": {"HSE06": 0.23, "DD-r²SCAN": 1.08, "HISS": 0.45, "r²SCAN": 0.02}, "emitted_light_eV": {"HSE06": 1.13, "DD-r²SCAN": 2.49, "HISS": 1.6, "r²SCAN": 0.39}, "its_width_at_0_K_eV": {"HSE06": 0.68, "DD-r²SCAN": 0.72, "HISS": 0.71}, "absorbed_light_that_frees_the_carrier_eV": {"HSE06": 3.71, "DD-r²SCAN": 5.31, "HISS": 4.39, "r²SCAN": 2.73}, "direct_multiphonon_cross_section_at_300_K_cm²": {"HSE06": 5.9e-18, "DD-r²SCAN": 5.8e-24, "HISS": 1.4e-19, "r²SCAN": 4.8e-16}, "its_range_among_the_hybrids_in_decades": 6.0, "in_HSE06": {"coupling_eV_per_u½Å": 0.0087, "coupling_taken_at": "C_O–F_i(+1)", "Sommerfeld_factor_at_300_K": 1.0, "coefficient_at_300_K_cm³_per_s": 3.3e-11, "cross_section_cm²": {"150 K": 5.2e-18, "450 K": 8.9e-18}, "its_activation_energy_near_300_K_eV": 0.02}}, "agreement_between_methods": {"the_level_lies": {"in the gap's lower half": "HSE06, DD-r²SCAN, HISS and r²SCAN"}, "the_lower_barrier_on_the_curves_is": {"the hole's": "HSE06, DD-r²SCAN, HISS and r²SCAN"}, "the_electron's_capture_is": {"inverted": "HSE06, DD-r²SCAN, HISS and r²SCAN"}, "the_hole's_capture_is": {"inverted": "HSE06, DD-r²SCAN, HISS and r²SCAN"}, "range_of_λ_among_the_hybrids_as_percent_of_its_mean": 9}, "atoms_in_HSE06": {"orbital_that_takes_the_carrier": "By Löwdin's projections at x = 0.5 and one k-point, which can make like atoms differ, it has 72% on C1 (mostly p) and 13% on F1 (mostly p), and 0% on the half of the atoms that is furthest from the defect.", "bonds_and_near_distances_that_change_most_Å_from_+1_to_0": ["Si2–C1 1.921 → 1.823", "Si1–C1 1.914 → 1.823", "F1–C1 1.263 → 1.350", "Si1–O3 1.580 → 1.611", "O2–Si2 1.587 → 1.615", "O1–Si3 1.633 → 1.607"], "columns": "atom | place at x = 0, in Å from the defect's middle | move to x = 1, in Å | moments at x = 0 and 1, in μB | Bader charges likewise", "nearest_atoms": ["F1 | -0.60 -0.14 -0.14 | -0.05 0.07 -0.12 | 0.00 0.13 | -0.65 -0.68", "C1 | 0.60 0.14 0.14 | 0.03 0.05 -0.05 | 0.00 0.61 | -0.15 -0.84", "Si1 | 1.81 -1.07 -0.71 | -0.04 0.07 0.04 | 0.00 0.07 | 3.27 3.26", "Si2 | 0.63 1.62 1.36 | -0.01 -0.06 -0.07 | 0.00 0.07 | 3.28 3.26", "O1 | 2.67 -1.54 0.54 | 0.09 0.01 -0.06 | 0.00 0.02 | -1.65 -1.67", "O2 | 0.12 2.81 0.45 | -0.07 0.07 0.11 | 0.00 0.02 | -1.66 -1.67", "O3 | 2.60 -0.26 -1.82 | 0.05 -0.08 -0.04 | 0.00 0.02 | -1.66 -1.68", "Si3 | 3.09 -2.98 1.20 | 0.02 0.03 -0.03 | 0.00 0.00 | 3.35 3.35"]}, "curves_in_HSE06": {"columns": "x | Q in u½Å | the cell's energy in eV above its own minimum, of C_O–F_i(+1) | of C_O–F_i(0). Brackets mark a point that the curve leaves out, as one charge's electrons are changing their state there or before it, and a dash one that wasn't obtained.", "points": ["-1.67 | -3.01 | 2.605 | 6.788", "-1.23 | -2.22 | 1.403 | 4.781", "-0.81 | -1.46 | 0.601 | 3.174", "-0.39 | -0.70 | 0.140 | 1.903", "0.00 | 0.00 | 0.000 | 0.997", "0.25 | 0.45 | 0.057 | 0.566", "0.50 | 0.90 | 0.230 | 0.254", "0.75 | 1.35 | 0.516 | 0.064", "1.00 | 1.80 | 0.917 | 0.000", "1.37 | 2.47 | 1.719 | 0.144", "1.76 | 3.16 | 2.795 | 0.605", "2.14 | 3.86 | 4.103 | 1.404", "2.55 | 4.59 | (5.656) | 2.603"]}, "host_crystal": {"primitive_cell_Å": ["4.9192 0.0000 0.0000", "-2.4596 4.2602 0.0000", "0.0000 0.0000 5.4160"], "supercell_matrix": [[-2, 1, 0], [-2, -3, 0], [2, 1, 2]], "nearest_image_Å": 13, "means_over_directions_in_r²SCAN": {"optical_permittivity": 2.4, "static_permittivity": 4.5, "mean_longitudinal_optical_phonon_meV": 124}, "masses_of_one_band_and_valley_in_HSE06": {"electron": {"density_of_states": 0.49, "harmonic_mean": 0.49}, "hole": {"density_of_states": 4.2, "harmonic_mean": 3.0}}}, "notes_on_the_results": {"notes_with_values_in_HSE06_unless_they_name_another_method": ["This C_O–F_i(+1) lies 0.04 eV above the lowest that was found at that charge, which is no longer the defect as it's named. The level between the two charges' lowest states is at 2.42 eV from the valence band's edge.", "A level that involves a strongly relaxed state can depend on the cell. "]}, "run_times": ["HSE06 relaxation and search for lower electronic states in our DFT code, 3 runs (145 atoms): 16 to 25 s each on one H100.", "HSE06 in our DFT code: both charges' relaxations, the points of both curves, and the searches for lower electronic states (145 atoms): 126 s on one H100.", "HSE06 relaxation of the perfect supercell, and band edges in the primitive cell, in our DFT code (144 atoms): 15 s on one H200.", "HSE06 electron–phonon couplings with the band edges in our DFT code (145 atoms): 112 s on one H100.", "DD-r²SCAN in our DFT code: both charges' relaxations, the points of both curves, and the searches for lower electronic states (145 atoms): 247 s on one H100.", "DD-r²SCAN relaxation of the perfect supercell, and band edges in the primitive cell, in our DFT code (144 atoms): 16 s on one H200.", "HISS in our DFT code: both charges' relaxations, the points of both curves, and the searches for lower electronic states (145 atoms): 186 s on one H100.", "HISS relaxation of the perfect supercell, and band edges in the primitive cell, in our DFT code (144 atoms): 24 s on one H200.", "r²SCAN in our DFT code: both charges' relaxations, the points of both curves, and the searches for lower electronic states (145 atoms): 572 s on 32 vCPUs (Intel Xeon 6975P-C).", "r²SCAN relaxation of the perfect supercell, and band edges in the primitive cell, in our DFT code (144 atoms): 10 s on 32 vCPUs (AMD EPYC)."]}